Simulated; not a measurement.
{"formula": "CuFeS2", "space_group": "I-42d", "property": "sound speeds, the Debye temperature, and rough estimates of the thermal conductivity", "method": {"name": "Christoffel's equation for sound, starting from the crystal as relaxed in revTPSS", "program": "VASP 6.6.1", "run_in": "revTPSS", "by_quantity": ["Debye temperature, longitudinal speed of sound, transverse speed of sound: revTPSS, from the elastic constants"], "in_general": "The elastic constants, from strained cells in the ground state's own method, give the speeds and the Debye temperature. Cahill's model gives the conductivity of a glass, and Slack's formula a rough one for the crystal, with no scattering calculated and the anharmonicity guessed from Poisson's ratio. In our test on 51 measured crystals, with r²SCAN's elastic constants, Slack's was typically off by a factor of 2.6, either way. The ground state's own program gives the stresses. Our own scripts fit the elastic constants to them, and apply the published formulas."}, "structure": {"cell": {"a": 5.243, "c": 10.292}, "sites": [["Cu", "4a", 0, 0, 0], ["Fe", "4b", 0, 0, 0.5], ["S", "8d", 0.2575, 0.25, 0.125]], "relaxed_in": "revTPSS", "starting_structure": "a measured one from the Crystallography Open Database"}, "values": {"longitudinal_sound_speed_of_a_polycrystal_in_km/s": 4.93, "shear_sound_speed_of_a_polycrystal_in_km/s": 2.14, "Debye_mean_of_the_sound_speeds_in_km/s": 2.41, "highest_sound_speed_in_any_direction_in_km/s": 5.09, "lowest_sound_speed_in_any_direction_in_km/s": 1.8, "acoustic_impedance_of_a_polycrystal_in_MRayl": 21.3, "Debye_temperature_from_the_elastic_constants_in_K": 276, "least_lattice_thermal_conductivity_at_300_K_by_Cahill's_model_in_W/(m_K)": 0.69, "lattice_thermal_conductivity_at_300_K_by_Slack's_formula_in_W/(m_K)": 1.0}, "notes_on_the_results": {"notes": ["Sound, from the elastic constants by VASP's revTPSS: in a polycrystal 4.93 km/s lengthwise and 2.14 in shear, from a bulk modulus of 78.4 GPa, a shear modulus of 19.8 GPa and a density of 4.31 g/cm³. Its acoustic impedance is 21.3 MRayl.", "The three waves' speeds in km/s are 4.80, 2.41 and 2.39 along a; 4.66, 2.39 and 2.39 along c. Over all directions they range from 1.80 to 5.09.", "Debye temperature: 276 K, from a mean speed of 2.41 km/s, which is over the single crystal's directions and weights the slowest waves most.", "Cahill's model gives 0.69 W/(m K) at 300 K for the conductivity that its lattice would have as a glass, which is roughly the least that it could have.", "Slack's formula gives 1 W/(m K) at 300 K, for 8 atoms in the primitive cell and a Grüneisen parameter of 2.44, which is only guessed from Poisson's ratio, 0.38. No scattering of phonons was calculated."]}, "run_times": {"this_calculation": ["The learned potential PET-OMat, finite-difference Hessian to precondition DFT's relaxation, 5 runs (8 atoms): 8 to 10 s each on 4 vCPUs (Intel Xeon), summing to 47 s.", "VASP, revTPSS relaxation in a fixed cell for the elastic constants, 5 runs (8 atoms, 13×13×13 k-mesh, spin-polarised): from 15 min (1 step) to 1.8 h (4 steps) on 32 vCPUs, summing to 4.6 h.", "Together these used 147 vCPU-hours."]}}